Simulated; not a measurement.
{"formula": "Nb4InC2As", "space_group": "P-6m2", "property": "plasma frequency and Fermi velocity", "method": {"name": "r²SCAN", "program": "The DFT code and BoltzTraP2 26.3.1", "known_error": "In our tests on 28 metals, its plasma frequencies missed the measured ones by 13% in the median and were mostly too high, most of all in the magnets Fe and FeSn, at 1.7 and 2.6 times the measured."}, "notes": ["BoltzTraP2 interpolated the bands from 320 irreducible k-points. The sums over the Fermi surface are at 300 K, without spin–orbit coupling. The plasma frequency is Drude's, unscreened. All electrons are taken to have one mean free path λ, which isn't calculated. Correlations that make electrons heavier are left out."], "values": {"plasma_frequency_eV": 4.14, "rms_fermi_velocity_1e5_m_per_s": 4.91, "resistivity_times_mean_free_path_1e-16_ohm_m2": 15.0, "lowest_plasma_frequency_eV": 2.56, "highest_plasma_frequency_eV": 4.73, "resistivity_times_mean_free_path_along_best_axis_1e-16_ohm_m2": 11.6, "resistivity_times_mean_free_path_along_worst_axis_1e-16_ohm_m2": 36.2}, "structure": {"cell": {"a": 3.262, "c": 13.143}, "sites": [["Nb", "2g", 0, 0, 0.3583], ["Nb", "2h", "1/3", "2/3", 0.1818], ["In", "1a", 0, 0, 0], ["C", "2i", "2/3", "1/3", 0.2669], ["As", "1d", "1/3", "2/3", 0.5]], "relaxed_in": "r²SCAN", "starting_structure": "a calculated one, made by putting other elements into a structure from the Materials Project or the Crystallography Open Database and relaxing it with the learned potential PET-OMat"}, "ground_state": {"method": "r²SCAN", "program": "dft", "energy_above_hull_meV_per_atom": 13, "magnetic_order": "none"}, "notes_on_the_results": {"notes": ["The plasma frequency is 4.73 eV in the ab plane and 2.56 along c, with a root mean square of 4.14. On their own k-mesh, these sums have 0.41 states per eV and atom at the Fermi level.", "The resistivity times λ is 11.6 × 10⁻¹⁶ Ω m² in the ab plane and 36.2 along c, with a harmonic mean of 15.0."]}, "run_times": {"this_property": ["r²SCAN single point with band energies, 2 runs (8 atoms, 432 k-points): 11 s (bands at 72 k-points) and 19 s (bands at 132 k-points) on 4 vCPUs (AMD EPYC).", "r²SCAN single point with band energies, 3 runs (8 atoms, 432 k-points, bands at 320 k-points): 11 to 16 s each on 16 vCPUs (AMD EPYC), summing to 41 s.", "BoltzTraP2, band interpolation and Boltzmann transport, 3 runs (8 atoms, 4 bands): from 4 s (72 irreducible k-points) to 6 s (320 irreducible k-points) on 4 vCPUs (Intel Xeon), summing to 14 s.", "Together these used 14 vCPU-minutes."]}}